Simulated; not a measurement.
{"formula": "Tb2S3", "space_group": "Pnma", "property": "point defect", "of": {"defect": "Ho on Tb's site", "site": ["Tb", "4c", 0.01, 0.25, 0.1866]}, "method": {"name": "r²SCAN supercell at one k-point, searched from several starting structures in PBEsol, corrected for its size, and set against HSE06's band edges, with the 4f electrons of Ho held in the core, as many as Ho³⁺ has", "program": "VASP 6.6.1, with our DFT code for the band edges and the permittivity, and pydefect 0.10.1 for the correction", "known_error": "This sort of defect wasn't checked systematically, but donors' levels deeper than 0.1 eV were 0.4 eV from measured ones on average, and anion vacancies' 0.6 eV; any level at which the 4f shell of Ho gains or loses an electron is missing, and so is any charge that needs one; formation energies were 0.5 eV off for Schottky and Frenkel pairs, nearly all in halides, and a like calculation of neutral oxygen vacancies was 0.8 eV off."}, "notes": ["Aligned by the mean electrostatic potential, HSE06's valence-band top lies 0.35 eV below r²SCAN's, and its conduction-band bottom 0.08 eV above r²SCAN's, whose gap is 0.90 eV with the supercell's settings. The 4f electrons of Tb are held in the core, so any band edge, level or trapping that they would bring is left out. Unless it is said below, a deep level stays put while those edges move, so its depth changes by that edge's shift.", "The 4f electrons of Ho are held in the core, so any band edge, level or trapping that they would bring is left out.", "An electron that might trap itself beside it wasn't sought. Only the nearest neighbours are listed, so longer bonds may be left out.", "The remaining notes are on the crystal's structure and ground state.", "Tb is calculated as trivalent, with its 4f electrons held in the core, so their moment and levels are left out. Its PAW file is pslibrary's, regenerated with an added f projector that was set by agreement with VASP."], "structure": {"cell": {"a": 10.676, "b": 3.886, "c": 10.503}, "sites": [["Tb", "4c", 0.01, 0.25, 0.1866], ["Tb", "4c", 0.1919, 0.25, 0.504], ["S", "4c", 0.1193, 0.25, 0.9444], ["S", "4c", 0.2724, 0.25, 0.1961], ["S", "4c", 0.454, 0.25, 0.8731]], "relaxed_in": "r²SCAN", "starting_structure": "a calculated one from the Materials Project"}, "values": {"host_band_gap_eV": 1.32, "stable_charges": [0], "transition_levels": [], "formation_energy_with_fermi_level_at_valence_band_top_eV": {"+2": 0.6, "0": 0.04}, "formation_energy_with_fermi_level_in_mid_gap_eV": 0.04, "growth_for_these_energies": {"favours_the_defect": "most", "chemical_potentials_from_elements_at_0_K_eV": {"Ho": -2.13, "Tb": -2.13}, "in_equilibrium_with": ["solid Ho₂S₃ (structure by analogy)"]}}, "ground_state": {"method": "r²SCAN", "program": "our DFT code", "energy_above_hull_meV_per_atom": 0, "magnetic_order_without_4f_moments": "none"}, "notes_on_the_results": {"notes": ["Charges from +2 to −2 were calculated, in a supercell of 60 atoms whose images lie 10.5 Å apart. There, at one mean-value k-point, away from Γ, VASP relaxed 17 defect structures with PBEsol, and then, with r²SCAN, the best at each charge that the defect held. A relaxation stops, often at its first step in the second functional, once it is predicted to gain under 4 meV more in the first or 8 meV in the second, and that gain is counted. One that runs out of steps may have up to 50 meV left. The size correction (after Kumagai and Oba) uses a static permittivity of 16.9 to 18.4 by axis. Of two sites it is on the one that is lowest at a charge of 0, by 0.05 eV in PBEsol. Its other charges were started only there, and on another site its levels may differ.", "The defect is neutral at every Fermi level, with no level in the gap. No positive state was found to be stable in the gap (though the crossing (+2/0) lies only 0.28 eV inside the valence band).", "At a charge of 0, it has 7 S at 2.73 to 2.80 Å, where Tb had 7 S at 2.75 to 2.82 Å.", "At a charge of +2 it or the atoms near it can rearrange, but the best such structure that was found misses being stable by 0.56 eV where it comes nearest: it has 7 S at 2.60 to 2.83 Å, where Tb had 7 S at 2.75 to 2.82 Å, and lies 0.3 Å off the site, and two S have formed a bond of 2.13 Å.", "The remaining notes are on the crystal's structure and ground state.", "At its size, the gap in r²SCAN is typically 20 to 40% too narrow, by our tests, and can be under half the real one."]}, "run_times": {"this_property": ["Our DFT code, r²SCAN single point (20 atoms, 24 k-points): 10 s on 4 vCPUs (AMD EPYC).", "Our DFT code, HSE06 single point (20 atoms, 32 k-points): 84 s on 32 vCPUs (AMD EPYC).", "Our DFT code, r²SCAN single point with band energies (20 atoms, 48 k-points, bands at 4 k-points): 20 s on 4 vCPUs (AMD EPYC).", "Our DFT code, r²SCAN DFPT Γ-point phonons, permittivity and Born charges with their ground state (20 atoms, 72 k-points, 432-point k-mesh for the field's response in a reduced basis): 13 min on 16 vCPUs (AMD EPYC).", "pydefect, finite-size charge corrections, 19 runs: 2 to 6 s each on 4 vCPUs (AMD EPYC), summing to 66 s.", "Its runs, timed or not, include those on the perfect crystal, and any on an element, but not those behind its hull of competing phases."]}}